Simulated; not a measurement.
{"formula": "Au12In3Ga", "space_group": "P4/mmm", "property": "band gap", "method": {"name": "HSE06, without phonons or spin–orbit coupling", "program": "dft", "known_error": "In our tests HSE06 closed several narrow gaps, of up to 0.3 eV, and an optical one of 0.75 eV. A zero can also be false where the real crystal has a lower symmetry."}, "values": {"band_gap_eV": 0.0, "band_gap_with_spin_orbit_eV": null}, "structure": {"cell": {"a": 4.182, "c": 16.546}, "sites": [["Au", "1a", 0, 0, 0], ["Au", "1b", 0, 0, 0.5], ["Au", "2g", 0, 0, 0.2543], ["Au", "4i", 0, 0.5, 0.1271], ["Au", "4i", 0, 0.5, 0.381], ["In", "1c", 0.5, 0.5, 0], ["In", "2h", 0.5, 0.5, 0.2538], ["Ga", "1d", 0.5, 0.5, 0.5]], "relaxed_in": "r²SCAN", "starting_structure": "a calculated one from the Alexandria database"}, "ground_state": {"method": "r²SCAN", "program": "dft", "energy_above_hull_meV_per_atom": 46, "band_gap_eV": 0.0, "band_gap_with_spin_orbit_eV": 0.0, "magnetic_order": "none"}, "notes_on_the_results": {"notes": ["HSE06 with spin–orbit coupling wasn't run, since so plain a metal would have no gap with it either."]}, "run_times": {"this_property": ["HSE06 single point with band energies (16 atoms, 50 k-points, bands at 6 k-points): 61 s on 16 vCPUs (Intel Xeon)."]}}